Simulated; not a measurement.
{"formula": "RbY2InS4", "space_group": "P-6m2", "property": "refractive index and optical absorption", "method": {"name": "r²SCAN+rVV10 by independent particles, moved to HSE06's gap, without excitons, local fields, phonons or spin–orbit coupling", "program": "dft", "known_error": "In our tests on 54 crystals with direct gaps over 1.2 eV, it missed the refractive index measured below the gap by 3% on average, while Abbe numbers were about a quarter too high, and absorption near the edge was often only half the measured."}, "notes": ["The onsets share the error of HSE06's gap. In our tests on 150 semiconductors to which it gave 1 to 4 eV, HSE06 missed the measured gap by 0.3 eV on average, and was up to about 1 eV too narrow in ionic ones.", "The remaining notes are on the crystal's structure and ground state.", "The gap in r²SCAN+rVV10 is typically 20 to 30% too narrow, by our tests."], "caution": "Some of these results are doubtful; see the notes after them.", "values": {"refractive_index_at_long_wavelengths": 2.43, "electronic_permittivity": 5.91, "refractive_index_at_589_nm": 2.61, "birefringence_at_long_wavelengths": 0.01, "birefringence_at_589_nm": 0.006, "abbe_number": null, "onset_of_direct_absorption_at_1_per_μm_eV": 3.04, "onset_above_band_gap_eV": 0.68, "onset_of_direct_absorption_at_10_per_μm_eV": 3.25, "direct_absorption_at_589_nm_per_μm": 0, "efficiency_of_an_ideal_solar_cell_0.5_μm_thick_by_direct_absorption_percent": 3.0}, "structure": {"cell": {"a": 3.997, "c": 15.086}, "sites": [["Rb", "1a", 0, 0, 0], ["Y", "2h", "1/3", "2/3", 0.2541], ["In", "1f", "2/3", "1/3", 0.5], ["S", "2g", 0, 0, 0.3534], ["S", "2i", "2/3", "1/3", 0.1549]], "relaxed_in": "r²SCAN+rVV10", "starting_structure": "a calculated one from the Open Quantum Materials Database"}, "ground_state": {"method": "r²SCAN+rVV10", "program": "dft", "energy_above_hull_meV_per_atom": 34, "magnetic_order": "none"}, "notes_on_the_results": {"notes": ["Every transition is moved up by 0.53 eV, which makes the least direct gap 3.04 eV, as in HSE06. The band gap in HSE06 is 2.36 eV, and without phonons nothing is absorbed between the two.", "The transition across r²SCAN+rVV10's least direct gap, at L, is weak: its Kane energy 2|p|²/m is 0.69 eV, as a mean over polarisations (0.00 across c and 2.1 along c). The first transition at that point whose mean Kane energy is 1 eV or more lies 1.02 eV higher.", "The polarisations' onsets lie close together: their spread, from where one reaches 1 per μm to where all do, is 0.08 eV.", "Up to 10 eV, the mean ε₂, smoothed by 0.1 eV, has 5 peaks, of which the lowest in energy and the most prominent are 4.4 at 3.4 eV, 12 at 4.6 eV, 10 at 5.5 eV and 6.8 at 7.1 eV.", "The mean index rises by 0.1705 from 656 to 486 nm, for an Abbe number of 9.5, which doesn't count, since with phonons the crystal would absorb some of that light across its indirect gap.", "Sunlight (AM1.5G) offers 8.0 mA/cm² above the band gap of 2.36 eV, of which a film 500 nm thick on a mirror, with no reflection at its front, absorbs 1.6 by direct transitions. With only the radiative loss of a perfect absorber with that gap, a film's efficiency would be 3.0%. With so indirect a gap a real film also absorbs with a phonon's help, as silicon does, and could be far more efficient."]}, "run_times": {"this_property": ["HSE06 single point with band energies (8 atoms, 72 k-points, bands at 2 k-points): 42 s on 16 vCPUs (Intel Xeon).", "r²SCAN+rVV10 single point with independent-particle optics (8 atoms, 98 k-points, 83 bands, k·p interpolation between the k-points): 68 s on 4 vCPUs (Intel Xeon).", "r²SCAN+rVV10 single point with independent-particle optics (8 atoms, 98 k-points, 1 k-point for the optics, 27 empty bands): 41 s on 4 vCPUs (Intel Xeon).", "Together these used 18 vCPU-minutes."]}}